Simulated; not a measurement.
{"formula": "Ba3HfS5", "space_group": "I4/mcm", "property": "orbital make-up of the electronic states", "method": {"name": "r²SCAN+rVV10, with Löwdin's projections of the states", "program": "our DFT code", "known_error": "In our tests on 61 crystals, our DFT code and VASP agreed within 0.05 eV on a centre and 1 point on a share nine times in ten, but another choice of orbitals often changes a share by 10 to 60% of itself, and typically moves a centre by 0.1 eV, or by 0.3 for an early metal's d and 0.7 for a metal's p."}, "notes": ["Our DFT code projects the states on free atoms' orbitals, made orthogonal by Löwdin's method, and our own script averages over energy, so counts and shares are approximate.", "A shell's centre is the mean energy of the middle 80% of its filled states, over all its element's atoms, and its marks are the means around their 10% and 90% points. Its count includes its share of the bonds, so a formally empty shell has one too.", "Energies are from the valence-band top, and states are counted down to −17 eV. A shell may have gaps between its marks, so its centre is a mean and needn't be a level. Weight in a distant band can pull a mark far out, and the centre too.", "The shares of the highest filled and the lowest empty state are means over any states that are degenerate with them. Those within 0.3 eV can differ, since a flatter band nearby can outweigh that state.", "The rest of the states lies in shells that aren't named, such as most elements' outer s, or in no orbital, as between the atoms. Most metals' empty p shells aren't projected on, so their neighbours' counts and shares take in part of that weight.", "The empty d shell of Ba is projected on for the shares, and not for the counts.", "The d shell of Ba is wide enough to take in part of the neighbours' states, so its weight in the filled states can be too high.", "These states are calculated without spin–orbit coupling, which would split Ba 5p and Hf 5d.", "The remaining notes are on the crystal's structure and ground state.", "The gap in r²SCAN+rVV10 is typically 20 to 30% too narrow, by our tests."], "structure": {"cell": {"a": 8.427, "c": 14.38}, "sites": [["Ba", "4a", 0, 0, 0.25], ["Ba", "8h", 0.1606, 0.6606, 0], ["Hf", "4b", 0, 0.5, 0.25], ["S", "4c", 0, 0, 0], ["S", "16l", 0.1554, 0.6554, 0.3507]], "relaxed_in": "r²SCAN+rVV10", "starting_structure": "a calculated one from the Alexandria database"}, "values": {"filled_shells": {"Ba 5p": {"electrons_per_atom": 6.0, "centre_eV": -12.53, "lower_mark_eV": -13.2, "upper_mark_eV": -11.5}, "Hf 5d": {"electrons_per_atom": 2.8, "centre_eV": null, "lower_mark_eV": null, "upper_mark_eV": -2.0}, "S 3p": {"electrons_per_atom": 5.1, "centre_eV": -2.15, "lower_mark_eV": -3.4, "upper_mark_eV": -0.5}}, "shares_within_0.3_eV_of_the_valence_band_top_percent": {"S 3p": 89, "Ba 5d": 7, "Hf 5d": 1, "the rest": 4}, "shares_within_0.3_eV_of_the_conduction_band_bottom_percent": {"Ba 5d": 53, "Hf 5d": 32, "S 3p": 7, "the rest": 9}, "shares_of_the_highest_filled_state_percent": {"S 3p": 97, "Ba 5d": 1, "the rest": 2}, "shares_of_the_lowest_empty_state_percent": {"Ba 5d": 56, "Hf 5d": 28, "S 3p": 5, "the rest": 11}}, "ground_state": {"method": "r²SCAN+rVV10", "program": "our DFT code", "energy_above_hull_meV_per_atom": 75, "magnetic_order": "none"}, "notes_on_the_results": {"notes": ["Part of Hf 5d lies far down, among the s bands, which pull its lower mark down to −11.0 eV, and can pull its centre too, which comes out at −3.53 eV, so neither is given as a value.", "The highest energy at which Ba 5p holds most of the states is −12.03 eV, with no empty range between that and the next filled states."]}, "run_times": {"this_property": ["Our DFT code, r²SCAN+rVV10 single point with density of states, 2 runs (18 atoms, 4×4×4 k-mesh, 8×8×8 k-mesh for the density of states): 41 s each on 16 vCPUs (AMD EPYC).", "Of these, the runs added for the analysis of the shells (methods run: r²SCAN+rVV10) used 11 vCPU-minutes.", "Of these, the runs added for the analysis of the band edges (methods run: r²SCAN+rVV10) used 11 vCPU-minutes.", "A calculation may also rest on runs that weren't added for it."]}}